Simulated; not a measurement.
{"formula": "CdGa4As4S", "space_group": "R3m", "property": "refractive index and optical absorption", "method": {"name": "r²SCAN by independent particles, moved to HSE06's gap, without excitons, local fields, phonons or spin–orbit coupling", "program": "dft", "known_error": "In our tests on 54 crystals with direct gaps over 1.2 eV, it missed the refractive index measured below the gap by 3% on average, while Abbe numbers were about a quarter too high, and absorption near the edge was often only half the measured."}, "notes": ["The onsets share the error of HSE06's gap. In our tests on 150 semiconductors to which it gave 1 to 4 eV, HSE06 missed the measured gap by 0.3 eV on average, and was up to about 1 eV too narrow in ionic ones."], "caution": "Some of these results are doubtful; see the notes after them.", "values": {"refractive_index_at_long_wavelengths": 3.1, "electronic_permittivity": 9.63, "refractive_index_at_589_nm": 3.52, "refractive_index_at_589_nm_by_polarisation": {"across c": 3.53, "along c": 3.49}, "birefringence_at_long_wavelengths": 0.053, "birefringence_at_589_nm": 0.036, "abbe_number": null, "onset_of_direct_absorption_at_1_per_μm_eV": 1.35, "onset_above_band_gap_eV": 0.11, "onset_of_direct_absorption_at_10_per_μm_eV": 2.59, "direct_absorption_at_589_nm_per_μm": 5.2, "efficiency_of_an_ideal_solar_cell_0.5_μm_thick_by_direct_absorption_percent": 29.2}, "structure": {"cell": {"a": 4.02, "c": 49.759}, "sites": [["Cd", "3a", 0, 0, 0], ["Ga", "3a", 0, 0, 0.1997], ["Ga", "3a", 0, 0, 0.4016], ["Ga", "3a", 0, 0, 0.5984], ["Ga", "3a", 0, 0, 0.8006], ["As", "3a", 0, 0, 0.0521], ["As", "3a", 0, 0, 0.2492], ["As", "3a", 0, 0, 0.4512], ["As", "3a", 0, 0, 0.8502], ["S", "3a", 0, 0, 0.6448]], "relaxed_in": "r²SCAN", "starting_structure": "a calculated one from the Materials Project"}, "ground_state": {"method": "r²SCAN", "program": "dft", "energy_above_hull_meV_per_atom": 7, "magnetic_order": "none"}, "notes_on_the_results": {"notes": ["Every transition is moved up by 0.37 eV, which makes the least direct gap 1.24 eV, as in HSE06. That is also its band gap.", "The transition across r²SCAN's least direct gap, at Γ, is allowed: its Kane energy 2|p|²/m is 9.2 eV, as a mean over polarisations (14 across c and 0.00 along c). That is summed over the 2 transitions within about 0.03 eV of the lowest.", "Some polarisation reaches 1 per μm at 1.29 eV, and at 1.54 eV all of them do, a spread of 0.26 eV. By axis, it is first reached at 1.29 eV across c and 1.54 eV along c.", "Up to 8 eV, the mean ε₂, smoothed, has peaks of 11 at 3.2 eV and 18 at 5.0 eV.", "Light of 589 nm lies above the direct gap, so the index there is the real part of a complex one, which we haven't tested and which can change fast with the wavelength. The mean index rises by 0.3614 from 656 to 486 nm, for an Abbe number of 7.0, which doesn't count, since the crystal absorbs at or near those wavelengths.", "Sunlight (AM1.5G) offers 37.9 mA/cm² above the band gap of 1.24 eV, of which a film 500 nm thick on a mirror, with no reflection at its front, absorbs 33.6. With only the radiative loss of a perfect absorber with that gap, a film's efficiency would be 29.2%.", "Spin–orbit coupling, which is left out, narrows the least direct gap by 0.11 eV, and may move the onsets by as much.", "The remaining notes are on the crystal's structure and ground state.", "At its size, the gap in r²SCAN is typically 20 to 40% too narrow, by our tests, and can be under half the real one."]}, "run_times": {"this_property": ["HSE06 single point (10 atoms, 100 k-points): 42 s on 16 vCPUs (AMD EPYC).", "r²SCAN single point with independent-particle optics, 2 runs (10 atoms, 169 k-points): 46 s (1 k-point for the optics, 16 empty bands) and 5.9 min (44 empty bands) on 4 vCPUs (Intel Xeon).", "Together these used 38 vCPU-minutes."]}}